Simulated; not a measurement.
{"formula": "Rb2Ti(BO3)2", "space_group": "R-3m", "property": "effective masses", "method": {"name": "r²SCAN without spin–orbit coupling or phonons, as the bare bands' conductivity masses, averaged over each edge's carriers at 300 K", "program": "The DFT code and BoltzTraP2 26.3.1", "known_error": "In our tests against HSE06 with spin–orbit coupling, r²SCAN's mean masses were 8% off for the electrons of 12 semiconductors and 13% off for the holes of nine, which were mostly too light."}, "notes": ["A carrier's mass is the harmonic mean over directions.", "The distance to the next band is the least at one k-point, among the states within 0.1 eV of the edge.", "Values are capped at 50 mₑ. A heavier mass is only rough, and the interpolation's noise can make it far too light.", "The remaining notes are on the crystal's structure and ground state.", "The gap in r²SCAN is typically 20 to 30% too narrow, by our tests."], "structure": {"cell": {"a": 5.173, "c": 18.343}, "sites": [["Rb", "6c", 0, 0, 0.209], ["Ti", "3a", 0, 0, 0], ["B", "6c", 0, 0, 0.3931], ["O", "18h", 0.1539, 0.8461, 0.6047]], "relaxed_in": "r²SCAN", "starting_structure": "a calculated one from the Alexandria database"}, "values": {"electron_mass_mₑ": 1.7, "electron_masses_by_direction_mₑ": {"in the ab plane": 1.3, "along c": 4.9}, "electron_density_of_states_mass_mₑ": 1.8, "effective_density_of_conduction_states_at_300_K_per_cm3": 6.3e+19, "conduction_bottom_at": "Γ", "distance_to_the_next_conduction_band_eV": 0.46, "hole_mass_mₑ": 1.7, "hole_masses_by_direction_mₑ": {"in the ab plane": 1.1, "along c": "over 50"}, "hole_density_of_states_mass_mₑ": 3.3, "effective_density_of_valence_states_at_300_K_per_cm3": 1.5e+20, "valence_top_at": "Γ", "distance_to_the_next_valence_band_eV": 0.44}, "ground_state": {"method": "r²SCAN", "program": "dft", "energy_above_hull_meV_per_atom": 24, "magnetic_order": "none"}, "notes_on_the_results": {"notes": ["Holes, whose edge lies at Γ: 1.15 mₑ in the ab plane and 240 along c, with a harmonic mean of 1.71. Their density-of-states mass, with all bands and valleys, is 3.34 mₑ. At the edge's own wavevector, the next band lies 0.48 eV lower. Among the states within 0.1 eV of the edge, that vertical distance falls to about 0.44 eV."]}, "run_times": {"this_property": ["r²SCAN single point with band energies, 3 runs (11 atoms, 108 k-points): from 10 s (bands at 49 k-points) to 14 s (bands at 120 k-points) on 4 vCPUs (Intel Xeon), summing to 34 s.", "r²SCAN single point with band energies, 2 runs (11 atoms, 108 k-points, bands at 320 k-points): 7 to 12 s each on 16 vCPUs (Intel Xeon).", "BoltzTraP2, band interpolation and Boltzmann transport (11 atoms, 3 bands, 243 irreducible k-points): 6 s on 4 vCPUs (AMD EPYC).", "Together these used 7.7 vCPU-minutes."]}}